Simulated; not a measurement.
{"formula": "LaCuGe3", "space_group": "P2/m", "property": "electric field gradients and quadrupole couplings", "method": {"name": "r²SCAN", "program": "dft", "known_error": "In our tests on 74 crystals, 83 quadrupole couplings of various elements lay typically 10% from the measured ones, and within 25% four times in five, though small ones can be far off."}, "notes": ["The gradients are for atoms at rest. Vzz is the tensor's principal value of largest size. A coupling is the size of eQVzz/h, for the isotope's tabulated quadrupole moment Q (Stone, IAEA, INDC(NDS)-0833, 2021). A site's number counts its element's sites in the structure's order."], "caution": "Some of these results are doubtful; see the notes after them.", "structure": {"cell": {"a": 4.306, "b": 4.286, "c": 11.119, "beta": 100.92}, "sites": [["La", "2m", 0.1628, 0, 0.3344], ["Cu", "2n", 0.3501, 0.5, 0.7821], ["Ge", "2m", 0.4896, 0, 0.1099], ["Ge", "2n", 0.0865, 0.5, 0.1113], ["Ge", "2n", 0.2818, 0.5, 0.5617]], "relaxed_in": "r²SCAN", "starting_structure": "a calculated one from the Alexandria database"}, "values": {"sites": {"La": {"Vzz_1e21_V_per_m2": 1.51, "asymmetry": 0.89, "isotope": "139La", "quadrupole_coupling_size_MHz": 7.53, "highest_NQR_line_MHz": 1.47}, "Cu": {"Vzz_1e21_V_per_m2": -0.98, "asymmetry": 0.66, "Vzz_axis": "at 42° to its shortest bond (to Ge)", "isotope": "63Cu", "quadrupole_coupling_size_MHz": 5.19, "highest_NQR_line_MHz": 2.78}, "Ge1": {"Vzz_1e21_V_per_m2": -6.81, "asymmetry": 0.18, "isotope": "73Ge", "quadrupole_coupling_size_MHz": 32.3, "highest_NQR_line_MHz": 5.36}, "Ge2": {"Vzz_1e21_V_per_m2": -8.73, "asymmetry": 0.61, "isotope": "73Ge", "quadrupole_coupling_size_MHz": 41.4, "highest_NQR_line_MHz": 6.69}, "Ge3": {"Vzz_1e21_V_per_m2": 11.1, "asymmetry": 0.42, "isotope": "73Ge", "quadrupole_coupling_size_MHz": 52.6, "highest_NQR_line_MHz": 8.65}}}, "ground_state": {"method": "r²SCAN", "program": "dft", "energy_above_hull_meV_per_atom": 47, "magnetic_order": "none"}, "notes_on_the_results": {"notes": ["By Löwdin's projections, Cu's d orbitals hold 9.69 electrons, and dxy + dx²−y² − (dxz + dyz)/2 − dz² is −0.01, with z along the axis of Vzz. These counts move charge from anions to cations, so they compare only between sites with like neighbours, and to about 0.03 electron. A positive imbalance makes Vzz more positive, but uneven p orbitals, which aren't counted, often outweigh it.", "At La, Ge1, Ge2 and Ge3, a coarser mesh of k-points may change the gradient by up to a quarter, or by 0.04 × 10²¹ V/m² where it is small.", "Where the asymmetry is near 1, Vzz's sign and axis say little."]}, "run_times": {"this_property": ["r²SCAN single point with electric field gradients, 2 runs (10 atoms): 28 s (960 k-points) and 62 s (2,112 k-points) on 16 vCPUs (AMD EPYC).", "r²SCAN single point (10 atoms, 480 k-points): 23 s on 16 vCPUs (AMD EPYC).", "Together these used 30 vCPU-minutes."]}}